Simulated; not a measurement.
{"formula": "Y3Ru2Cu", "space_group": "P4/mmm", "property": "optical response and colour of a metal", "method": {"name": "r²SCAN", "program": "dft", "known_error": "In our tests on 21 metals, its reflectance near 633 nm missed the measured one by 4 percentage points in the median, but by 19 to 28 in copper, TiN and AuAl₂, and in an earlier test by 38 in VN."}, "notes": ["The spectrum is that of independent particles, without local fields or spin–orbit coupling. The free electrons' damping isn't calculated, but taken as 0.1 eV. The transitions between bands are smeared by 0.1 eV, and their lifetimes, which would smooth peaks and dips, are left out.", "A reflectance is a flat surface's at normal incidence, and the colour is that of its mirror reflection in daylight. They and ε are means over polarisations. The film is free-standing and has that mean ε, and the sunlight is AM1.5G. The sphere is far smaller than the wavelength, and a value for a range is a mean over photon energy. The dip is the lowest clear local minimum from 390 to 750 nm, and its place is only rough.", "The lowest plasmon is taken as the first energy at which ε₁ rises through zero with an ε₂ under 2, or under 5 if that zero is sharp. The strongest peak of energy loss can lie far higher. Over 8 eV ε₁ often grazes zero, so the plasmon can be many eV wide, and another zero could have counted. Its energy hasn't been tested against measurement."], "values": {"unscreened_plasma_energy_of_free_electrons_eV": 4.61, "least_unscreened_plasma_energy_over_polarisations_eV": 4.16, "polarisation_of_plasmon_and_onset": "along c", "lowest_plasmon_eV": 11.67, "interband_onset_eV": null, "reflectance_percent": {"450 nm": 42, "550 nm": 56, "633 nm": 53, "650 nm": 53}, "permittivity_at_633_nm": {"ε1": -0.85, "ε2": 17}, "dip_in_reflectance": {"wavelength_nm": 390, "reflectance_percent": 37}, "interband_ε2": {"0.5 eV": 71, "0.75 eV": 50, "1 eV": 29, "1.25 eV": 23, "1.5 eV": 18, "2 eV": 17, "3 eV": 9.0, "5 eV": 9.7}, "plasmonic_quality_−ε1/ε2_at_633_nm": 0.05, "colour_CIELAB": {"L*": 79, "a*": -5, "b*": 12, "C*": 13}, "sunlight_absorbed_by_an_opaque_piece_percent": 40, "daylight_through_a_10_nm_film_percent": 28, "width_of_hyperbolic_range_eV": 0.0, "absorption_of_a_small_sphere_in_water_um2_per_um3": {"400 to 700 nm": 21, "700 to 1350 nm": 6.2}, "mean_interband_ε2_from_800_to_2500_nm": 35}, "structure": {"cell": {"a": 3.398, "c": 10.407}, "sites": [["Y", "1a", 0, 0, 0], ["Y", "2g", 0, 0, 0.3237], ["Ru", "2h", 0.5, 0.5, 0.1683], ["Cu", "1d", 0.5, 0.5, 0.5]], "relaxed_in": "r²SCAN", "starting_structure": "a calculated one from the Open Quantum Materials Database"}, "ground_state": {"method": "r²SCAN", "program": "dft", "energy_above_hull_meV_per_atom": 7, "magnetic_order": "none"}, "notes_on_the_results": {"notes": ["The free electrons' plasma energy is 4.61 eV (4.2 across c and 5.4 along c). The plasmon is given for light polarised along c, where the crystal conducts best. That polarisation's ε₁ first rises through zero at 2.73 eV, but with an ε₂ of 6.2 that is too damped to count as a plasmon. The lowest zero that is sharp, or has little loss, is the plasmon at 11.67 eV.", "Up to 8 eV, the mean ε₂ of the transitions between bands has a local peak of 14 at 4.2 eV. For light polarised along c, the ε₂ of the transitions between bands is already over 1 at 0.3 eV, the lowest energy that is looked at, so no onset is given. A clear window, in which it stays under 1 just above the plasmon, is looked for only where the plasmon lies under 5 eV.", "At 633 nm, by axis, ε is 2.0 + 18i across c and −6.6 + 13i along c. Depending on the polarisation, it reflects 50% across c and 59% along c, a contrast of 9 points.", "Between 0.5 and 5 eV, a small sphere of it in water absorbs with its most prominent peak at 2.70 eV, where its cross-section for each volume is 30 μm² per μm³ and ε is −0.42 + 6.3i for the polarisation that absorbs most. By 5 eV that cross-section has risen further, to 55. The sphere's plasmon needs ε₁ near −3.5 and a small ε₂.", "From 1.80 eV to 2.11 eV, ε₁ is negative for one polarisation and positive for another, and that is the widest of several such stretches. But to count as hyperbolic it has to be larger in size than ε₂ in both, and no such range is 0.05 eV wide. Within that stretch it comes nearest at 1.96 eV, where ε is 2.0 + 18i across c and −6.6 + 13i along c."]}, "run_times": {"this_property": ["r²SCAN single point with independent-particle optics (6 atoms, 486 k-points, 104 bands, k·p interpolation between the k-points): 67 s on 4 vCPUs (AMD EPYC)."]}}